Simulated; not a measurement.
{"formula": "NiRhIr", "space_group": "I4mm", "property": "orbital make-up of the electronic states", "method": {"name": "r²SCAN, with Löwdin's projections of the states", "program": "our DFT code", "known_error": "In our tests on 61 crystals, our DFT code and VASP agreed within 0.05 eV on a centre and 1 point on a share nine times in ten, but another choice of orbitals often changes a share by 10 to 60% of itself, and typically moves a centre by 0.1 eV, or by 0.3 for an early metal's d and 0.7 for a metal's p."}, "notes": ["Our DFT code projects the states on free atoms' orbitals, made orthogonal by Löwdin's method, and our own script averages over energy, so counts and shares are approximate.", "A shell's centre is the mean energy of the middle 80% of its filled states, over all its element's atoms, and its marks are the means around their 10% and 90% points. Its count includes its share of the bonds, so a formally empty shell has one too.", "Energies are from the Fermi level, and states are counted down to −12 eV. A shell may have gaps between its marks, so its centre is a mean and needn't be a level. Weight in a distant band can pull a mark far out, and the centre too.", "Densities of states are of both spins, and are converged to about 5%, except beside narrow peaks and in dips. Those at the Fermi level are averaged over about 0.1 eV, so beside a steep edge they take in its tail.", "The rest of the states lies in shells that aren't named, such as most elements' outer s, or in no orbital, as between the atoms. Most metals' empty p shells aren't projected on, so their neighbours' counts and shares take in part of that weight.", "These states are calculated without spin–orbit coupling, which would split Ir 5d."], "values": {"filled_shells": {"Ni 3d": {"electrons_per_atom": 8.7, "centre_eV": -1.97, "lower_mark_eV": -4.1, "upper_mark_eV": -0.5}, "Rh 4d": {"electrons_per_atom": 8.2, "centre_eV": -3.19, "lower_mark_eV": -5.8, "upper_mark_eV": -0.7}, "Ir 5d": {"electrons_per_atom": 7.9, "centre_eV": -3.82, "lower_mark_eV": -6.3, "upper_mark_eV": -0.8}}, "states_at_the_fermi_level_per_eV_per_atom": 1.21, "mean_states_per_eV_per_atom_in_ranges_from_the_fermi_level": {"−1.5 to 0 eV": 1.55, "−0.3 to 0 eV": 1.33, "0 to 0.3 eV": 1.3, "0 to 1.5 eV": 0.9}, "shares_at_the_fermi_level_percent": {"Ir 5d": 34, "Ni 3d": 32, "Rh 4d": 28, "the rest": 6}, "states_at_the_fermi_level_per_eV_per_atom_of_its_element": {"Ni 3d": 1.16, "Rh 4d": 1.03, "Ir 5d": 1.22}}, "structure": {"cell": {"a": 2.68, "c": 10.753}, "sites": [["Ni", "2a", 0, 0, 0], ["Rh", "2a", 0, 0, 0.3351], ["Ir", "2a", 0, 0, 0.6598]], "relaxed_in": "r²SCAN", "starting_structure": "a calculated one from the Alexandria database"}, "ground_state": {"method": "r²SCAN", "program": "our DFT code", "energy_above_hull_meV_per_atom": 62, "magnetic_order": "none"}, "notes_on_the_results": {"notes": ["Within 1.5 eV of the Fermi level the density of states, per eV and atom and averaged over about 0.1 eV, is highest (2.01) at −1.35 eV. Within 1.5 eV of the Fermi level it is lowest (0.28) at the upper end of that range."]}, "run_times": {"this_property": ["Our DFT code, r²SCAN single point with density of states (3 atoms, 14×14×14 k-mesh, 25×25×25 k-mesh for the density of states): 2.0 min on 4 vCPUs (Intel Xeon)."]}}